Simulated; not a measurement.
{"series": "Ge on C in 4H-SiC", "what_changes": "the dopant's concentration, and with it the shape of its ordered array", "about": "These values are gathered from the members' own records, and the series may have further members that aren't given here. A pair of members is compared in the methods that have both. The methods disagree on it if two put it in opposite orders, each by more than any stated margin, and it's otherwise too close to tell if one is within that margin. Signs are counted likewise. A percentage is null where the mean size is within the margin. Agreement between methods doesn't show that they're right.", "quantities": [{"quantity": "free electrons for each dopant, with holes negative", "methods_and_checks": ["Plane-wave PAW calculations in VASP 6.6.1 (our patched build) of ordered supercells with the undoped lattice, on r²SCAN's structures (with rVV10 in a layered host), with no spin–orbit coupling. Our own script unfolds their bands onto the host's."], "members": [{"member": "0.781% of the C sites (3.8×10²⁰ cm⁻³)", "note": "It takes the site C 2a, beside 4 Si (quasi-cubic). Another site or form lies close, and the other methods might prefer it. In r²SCAN, TASK and LAK a band edge isn't well defined.", "r²SCAN": 0.0, "TASK": 0.0, "LAK": 0.0}, {"member": "1.56% of the C sites (7.6×10²⁰ cm⁻³)", "note": "It takes the site C 2a, beside 4 Si (quasi-cubic). Another site or form lies close, and the other methods might prefer it. In HSE06, r²SCAN, TASK and LAK a band edge isn't well defined.", "HSE06": 0.0, "r²SCAN": 0.0, "TASK": 0.0, "LAK": 0.0}, {"member": "2.08% of the C sites (1.0×10²¹ cm⁻³)", "note": "It takes the site C 2a, beside 4 Si (quasi-cubic). Another site or form lies close, and the other methods might prefer it. In HSE06, r²SCAN, TASK and LAK other states lie between the host's edges, so the cell's own gap is narrower.", "HSE06": 0.0, "r²SCAN": 0.0, "TASK": 0.0, "LAK": 0.0}, {"member": "2.78% of the C sites (1.3×10²¹ cm⁻³)", "note": "It takes the site C 2a, beside 4 Si (quasi-cubic). Another site or form lies close, and the other methods might prefer it. In HSE06, r²SCAN, TASK and LAK a band edge isn't well defined.", "HSE06": 0.0, "r²SCAN": 0.0, "TASK": 0.0, "LAK": 0.0}, {"member": "6.25% of the C sites (3.0×10²¹ cm⁻³)", "note": "It takes the site C 2b, beside 4 Si (hexagonal). Another site or form lies close, and the other methods might prefer it. In HSE06, r²SCAN, TASK and LAK a band edge isn't well defined.", "HSE06": 0.0, "r²SCAN": 0.0, "TASK": 0.0, "LAK": 0.0}], "agreement": {"margin": 0.15, "all methods": {"on_each_member's_sign": {"agree": 0, "disagree": 0, "too_close_to_tell": 5}, "on_each_pair's_order": {"agree": 0, "disagree": 0, "too_close_to_tell": 10}}, "TASK against r²SCAN": {"on_each_member's_sign": {"agree": 0, "disagree": 0, "too_close_to_tell": 5}, "on_each_pair's_order": {"agree": 0, "disagree": 0, "too_close_to_tell": 10}, "mean_difference": 0.0, "mean_absolute_difference_as_percent_of_the_mean_size": null, "mean_absolute_difference_in_changes_between_members_as_percent_of_their_mean_size": null}, "LAK against r²SCAN": {"on_each_member's_sign": {"agree": 0, "disagree": 0, "too_close_to_tell": 5}, "on_each_pair's_order": {"agree": 0, "disagree": 0, "too_close_to_tell": 10}, "mean_difference": 0.0, "mean_absolute_difference_as_percent_of_the_mean_size": null, "mean_absolute_difference_in_changes_between_members_as_percent_of_their_mean_size": null}, "HSE06 against r²SCAN": {"on_each_member's_sign": {"agree": 0, "disagree": 0, "too_close_to_tell": 4}, "on_each_pair's_order": {"agree": 0, "disagree": 0, "too_close_to_tell": 6}, "mean_difference": 0.0, "mean_absolute_difference_as_percent_of_the_mean_size": null, "mean_absolute_difference_in_changes_between_members_as_percent_of_their_mean_size": null}}}, {"quantity": "the gap between the cell's own filled and empty bands, at the undoped lattice, in eV", "methods_and_checks": ["Plane-wave PAW calculations in VASP 6.6.1 (our patched build) of ordered supercells with the undoped lattice, on r²SCAN's structures (with rVV10 in a layered host), with no spin–orbit coupling. Our own script unfolds their bands onto the host's. It's over the k-points that were run, and counts the dopant's own bands. It's negative where they overlap, and isn't given where the carriers are clearly free or a band is partly filled."], "members": [{"member": "0.781% of the C sites (3.8×10²⁰ cm⁻³)", "note": "It takes the site C 2a, beside 4 Si (quasi-cubic). Another site or form lies close, and the other methods might prefer it. In r²SCAN, TASK and LAK a band edge isn't well defined.", "r²SCAN": 2.174, "TASK": 2.493, "LAK": 2.535}, {"member": "1.56% of the C sites (7.6×10²⁰ cm⁻³)", "note": "It takes the site C 2a, beside 4 Si (quasi-cubic). Another site or form lies close, and the other methods might prefer it. In HSE06, r²SCAN, TASK and LAK a band edge isn't well defined.", "HSE06": 2.639, "r²SCAN": 2.136, "TASK": 2.457, "LAK": 2.485}, {"member": "2.08% of the C sites (1.0×10²¹ cm⁻³)", "note": "It takes the site C 2a, beside 4 Si (quasi-cubic). Another site or form lies close, and the other methods might prefer it. In HSE06, r²SCAN, TASK and LAK other states lie between the host's edges, so the cell's own gap is narrower.", "HSE06": 2.704, "r²SCAN": 2.2, "TASK": 2.524, "LAK": 2.54}, {"member": "2.78% of the C sites (1.3×10²¹ cm⁻³)", "note": "It takes the site C 2a, beside 4 Si (quasi-cubic). Another site or form lies close, and the other methods might prefer it. In HSE06, r²SCAN, TASK and LAK a band edge isn't well defined.", "HSE06": 2.414, "r²SCAN": 1.923, "TASK": 2.233, "LAK": 2.281}, {"member": "6.25% of the C sites (3.0×10²¹ cm⁻³)", "note": "It takes the site C 2b, beside 4 Si (hexagonal). Another site or form lies close, and the other methods might prefer it. In HSE06, r²SCAN, TASK and LAK a band edge isn't well defined.", "HSE06": 1.085, "r²SCAN": 0.618, "TASK": 0.8, "LAK": 0.834}], "agreement": {"margin": 0.01, "all methods": {"on_each_member's_sign": {"agree": 5, "disagree": 0}, "on_each_pair's_order": {"agree": 9, "disagree": 0, "too_close_to_tell": 1}}, "TASK against r²SCAN": {"on_each_member's_sign": {"agree": 5, "disagree": 0}, "on_each_pair's_order": {"agree": 10, "disagree": 0}, "mean_difference": 0.291, "mean_absolute_difference_as_percent_of_the_mean_size": 16.1, "mean_absolute_difference_in_changes_between_members_as_percent_of_their_mean_size": 8.6}, "LAK against r²SCAN": {"on_each_member's_sign": {"agree": 5, "disagree": 0}, "on_each_pair's_order": {"agree": 9, "disagree": 0, "too_close_to_tell": 1}, "mean_difference": 0.325, "mean_absolute_difference_as_percent_of_the_mean_size": 17.9, "mean_absolute_difference_in_changes_between_members_as_percent_of_their_mean_size": 9.0}, "HSE06 against r²SCAN": {"on_each_member's_sign": {"agree": 4, "disagree": 0}, "on_each_pair's_order": {"agree": 6, "disagree": 0}, "mean_difference": 0.491, "mean_absolute_difference_as_percent_of_the_mean_size": 28.6, "mean_absolute_difference_in_changes_between_members_as_percent_of_their_mean_size": 2.5}}}, {"quantity": "the lattice's mean linear strain over the dopants' density, in Å³", "methods_and_checks": ["r²SCAN in VASP 6.6.1 (our patched build): the stress of an ordered supercell, relaxed at the undoped lattice, over the host's stiffness. Against measured lattices, for 17 dopants in Si, Ge, diamond, GaAs, GaSb and two oxides, the median error in the strain over the dopants' density was 0.25 Å³, or 9%, with every sign right, which passed our check. In those oxides, Nb's in SrTiO₃ was 1% too large, and Sn's in In₂O₃ 37% too small. It has no layered host."], "members": [{"member": "0.781% of the C sites (3.8×10²⁰ cm⁻³)", "note": "It takes the site C 2a, beside 4 Si (quasi-cubic). Another site or form lies close, and the other methods might prefer it. In r²SCAN, TASK and LAK a band edge isn't well defined.", "r²SCAN": 5.57}, {"member": "1.56% of the C sites (7.6×10²⁰ cm⁻³)", "note": "It takes the site C 2a, beside 4 Si (quasi-cubic). Another site or form lies close, and the other methods might prefer it. In HSE06, r²SCAN, TASK and LAK a band edge isn't well defined.", "r²SCAN": 5.59}, {"member": "2.08% of the C sites (1.0×10²¹ cm⁻³)", "note": "It takes the site C 2a, beside 4 Si (quasi-cubic). Another site or form lies close, and the other methods might prefer it. In HSE06, r²SCAN, TASK and LAK other states lie between the host's edges, so the cell's own gap is narrower.", "r²SCAN": 5.57}, {"member": "2.78% of the C sites (1.3×10²¹ cm⁻³)", "note": "It takes the site C 2a, beside 4 Si (quasi-cubic). Another site or form lies close, and the other methods might prefer it. In HSE06, r²SCAN, TASK and LAK a band edge isn't well defined.", "r²SCAN": 5.65}, {"member": "6.25% of the C sites (3.0×10²¹ cm⁻³)", "note": "It takes the site C 2b, beside 4 Si (hexagonal). Another site or form lies close, and the other methods might prefer it. In HSE06, r²SCAN, TASK and LAK a band edge isn't well defined.", "r²SCAN": 5.92}]}]}